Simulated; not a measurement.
{"formula": "LaSiP3", "space_group": "P2_1/c", "property": "point defect", "of": {"defect": "C on P's site", "site": ["P", "4e", 0.1601, 0.058, 0.4555]}, "method": {"name": "r²SCAN supercell at one k-point, searched from several starting structures in PBEsol, corrected for its size, and set against HSE06's band edges", "program": "VASP 6.6.1, with our DFT code for the band edges and the permittivity, and pydefect 0.10.1 for the correction", "known_error": "Twenty-four acceptors' levels were 0.26 eV from measured ones on average, and mostly too deep; formation energies were 0.5 eV off for Schottky and Frenkel pairs, nearly all in halides, and a like calculation of neutral oxygen vacancies was 0.8 eV off."}, "notes": ["Only the nearest neighbours are listed, so longer bonds may be left out."], "caution": "Some of these results are doubtful; see the notes after them.", "structure": {"cell": {"a": 4.359, "b": 12.88, "c": 7.904, "beta": 93.62}, "sites": [["La", "4e", 0.1724, 0.1876, 0.0402], ["Si", "4e", 0.4724, 0.5542, 0.82], ["P", "4e", 0.1601, 0.058, 0.4555], ["P", "4e", 0.3213, 0.7099, 0.7429], ["P", "4e", 0.3321, 0.526, 0.3986]], "relaxed_in": "r²SCAN", "starting_structure": "a calculated one from the Open Quantum Materials Database"}, "values": {"host_band_gap_eV": 1.27, "stable_charges": [0, -1], "further_charges_may_be_stable": true, "transition_levels": [{"charges": "0/-1", "above_valence_band_eV": 0.66, "below_conduction_band_eV": 0.61}], "formation_energy_with_fermi_level_at_valence_band_top_eV": {"0": 2.0, "-1": 2.65}, "formation_energy_with_fermi_level_in_mid_gap_eV": 2.0, "growth_for_these_energies": {"favours_the_defect": "most", "chemical_potentials_from_elements_at_0_K_eV": {"C": -0.2, "P": -0.12}, "in_equilibrium_with": ["solid SiC from the Materials Project", "solid LaP₂ from the Materials Project"]}, "unpaired_electrons": {"0": 1, "-1": 0}, "capture_of_a_carrier": {"charge_before": -1, "captures": "hole", "zero_phonon_line_eV": 0.66, "relaxation_energy_eV": 0.21, "mean_phonon_energy_meV": 42, "huang_rhys_factor": 5.0, "classical_barrier_to_nonradiative_capture_eV": 0.24, "emission_peak_if_radiative_eV": 0.45, "emission_width_at_300_K_eV": 0.27}}, "ground_state": {"method": "r²SCAN", "program": "our DFT code", "energy_above_hull_meV_per_atom": 5, "magnetic_order": "none"}, "notes_on_the_results": {"notes": ["Charges from +1 to −1 were calculated, in a supercell of 80 atoms whose images lie 11.4 Å apart. There, at one mean-value k-point, away from Γ, VASP relaxed eleven defect structures with PBEsol, and then, with r²SCAN, the best at each charge that the defect held. A relaxation stops, often at its first step in the second functional, once it is predicted to gain under 4 meV more in the first or 8 meV in the second, and that gain is counted. One that runs out of steps may have up to 50 meV left. The size correction (after Kumagai and Oba) uses a static permittivity of 17.0 to 19.3 by axis. Of three sites it is on the one that is lowest at a charge of −1, by 0.45 and 1.43 eV in PBEsol. Its other charges were started only there, and on another site its levels may differ.", "Aligned by the mean electrostatic potential, HSE06's valence-band top lies 0.26 eV below r²SCAN's, and its conduction-band bottom 0.04 eV above r²SCAN's, whose gap is 0.97 eV with the supercell's settings. Unless it is said below, a deep level stays put while those edges move, so its depth changes by that edge's shift.", "At a charge of −1, it has 1 P at 1.80 Å and 2 Si at 1.86 Å, where P had 1 P at 2.19 Å and 2 Si at 2.31 Å, and lies 0.6 Å off the site. At a charge of 0, with one unpaired electron and 46% of the atoms' spin on one C, it has 1 P at 1.75 Å and 2 Si at 1.87 Å, where P had 1 P at 2.19 Å and 2 Si at 2.31 Å, and lies 0.7 Å off the site. At a charge of +1, it has 1 P at 1.72 Å and 2 Si at 1.89 Å, where P had 1 P at 2.19 Å and 2 Si at 2.31 Å, and lies 0.7 Å off the site.", "At a charge of −1 the defect can capture a hole from the valence-band top, which frees 0.66 eV. The atoms then move, by 2.5 amu^½ Å in mass-weighted distance, and give 0.21 eV to phonons, so the emission peaks at 0.45 eV. Of that relaxation, 0.05 eV is the correction for the cell's size, mostly for the ions' polarisation beyond it. The motion and its forces are only those within the cell. By the forces that set off that motion, the phonons' mean energy is 42 meV, and so the Huang–Rhys factor is 5.0. That makes the band 0.22 eV wide at half its height in the cold, and 0.27 eV at 300 K. The two states' parabolas cross 0.24 eV up, which is the classical barrier to capture without light. Any error in HSE06's gap passes into these energies. Stiff modes rule the phonons' mean energy, so the Huang–Rhys factor is a lower bound. In our tests in GaN, this method's emission peaks were 0.15 to 0.9 eV too low.", "Much of the conduction-band bottom lies on La, whose 4f levels r²SCAN misplaces, so the defect's levels are less sure than usual.", "The energy at a charge of +1 turns on whether one of its orbitals shifts with a band edge from r²SCAN to HSE06, so neither that nor its levels are settled. Whether a charge more positive than 0 is stable isn't known, since that turns on an energy that this method can't give.", "These numbers aren't settled, and are only for information. With the Fermi level at the valence-band top, the formation energy came out at 1.78 eV at a charge of +1. Counted from the valence-band top, the runs put the level (+1/0) at 0.21 eV.", "The remaining notes are on the crystal's structure and ground state.", "The crystal lies 5 meV per atom above another structure of this formula, one from the Materials Project in space group Pna2_1.", "At its size, the gap in r²SCAN is typically 20 to 40% too narrow, by our tests, and can be under half the real one."]}, "run_times": {"this_property": ["Our DFT code, r²SCAN single point (20 atoms, 24 k-points): 12 s on 4 vCPUs (AMD EPYC).", "Our DFT code, HSE06 single point with band energies (20 atoms, 54 k-points, bands at 5 k-points): 4.9 min on 32 vCPUs (AMD EPYC).", "Our DFT code, r²SCAN single point with band energies (20 atoms, 48 k-points, bands at 4 k-points): 16 s on 4 vCPUs (AMD EPYC).", "Our DFT code, r²SCAN DFPT Γ-point phonons, permittivity and Born charges with their ground state (20 atoms, 56 k-points, further k-points of its own for the field's response): 2.0 min on 16 vCPUs (AMD EPYC).", "pydefect, finite-size charge corrections, 31 runs: 2 to 6 s each on 4 vCPUs (AMD EPYC), summing to 2.0 min.", "Its runs, timed or not, include those on the perfect crystal, and any on an element, but not those behind its hull of competing phases."]}}